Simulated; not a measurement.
{"formula": "SrPdGe3", "space_group": "I4mm", "property": "optical response and colour of a metal", "method": {"name": "r²SCAN", "program": "dft", "known_error": "In our tests on 21 metals, its reflectance near 633 nm missed the measured one by 4 percentage points in the median, but by 19 to 28 in copper, TiN and AuAl₂, and in an earlier test by 38 in VN."}, "notes": ["The spectrum is that of independent particles, without local fields or spin–orbit coupling. The free electrons' damping isn't calculated, but taken as 0.1 eV. The transitions between bands are smeared by 0.1 eV, and their lifetimes, which would smooth peaks and dips, are left out.", "A reflectance is a flat surface's at normal incidence, and the colour is that of its mirror reflection in daylight. They and ε are means over polarisations. The film is free-standing and has that mean ε, and the sunlight is AM1.5G. The sphere is far smaller than the wavelength, and a value for a range is a mean over photon energy. The dip is the lowest clear local minimum from 390 to 750 nm, and its place is only rough.", "The lowest plasmon is taken as the first energy at which ε₁ rises through zero with an ε₂ under 2, or under 5 if that zero is sharp. The strongest peak of energy loss can lie far higher. Over 8 eV ε₁ often grazes zero, so the plasmon can be many eV wide, and another zero could have counted. Its energy hasn't been tested against measurement."], "values": {"unscreened_plasma_energy_of_free_electrons_eV": 5.26, "least_unscreened_plasma_energy_over_polarisations_eV": 4.13, "polarisation_of_plasmon_and_onset": "across c", "lowest_plasmon_eV": 14.1, "interband_onset_eV": null, "reflectance_percent": {"450 nm": 51, "550 nm": 47, "633 nm": 51, "650 nm": 51}, "permittivity_at_633_nm": {"ε1": -0.74, "ε2": 13}, "dip_in_reflectance": {"wavelength_nm": 520, "reflectance_percent": 47}, "interband_ε2": {"0.5 eV": 62, "0.75 eV": 38, "1 eV": 30, "1.25 eV": 20, "1.5 eV": 15, "2 eV": 13, "3 eV": 18, "5 eV": 6.8}, "plasmonic_quality_−ε1/ε2_at_633_nm": 0.05, "colour_CIELAB": {"L*": 75, "a*": 3, "b*": -3, "C*": 4}, "sunlight_absorbed_by_an_opaque_piece_percent": 41, "daylight_through_a_10_nm_film_percent": 31, "width_of_hyperbolic_range_eV": 0.0, "absorption_of_a_small_sphere_in_water_um2_per_um3": {"400 to 700 nm": 14, "700 to 1350 nm": 6.0}, "mean_interband_ε2_from_800_to_2500_nm": 30}, "structure": {"cell": {"a": 4.484, "c": 10.277}, "sites": [["Sr", "2a", 0, 0, 0], ["Pd", "2a", 0, 0, 0.356], ["Ge", "2a", 0, 0, 0.5999], ["Ge", "4b", 0, 0.5, 0.245]], "relaxed_in": "r²SCAN", "starting_structure": "a calculated one from the Materials Project"}, "ground_state": {"method": "r²SCAN", "program": "dft", "energy_above_hull_meV_per_atom": 0, "magnetic_order": "none"}, "notes_on_the_results": {"notes": ["The free electrons' plasma energy is 5.26 eV (5.7 across c and 4.1 along c). The plasmon is given for light polarised across c, where the crystal conducts best. That polarisation's ε₁ first rises through zero at 2.36 eV, but with an ε₂ of 14 that is too damped to count as a plasmon. The lowest zero that is sharp, or has little loss, is the plasmon at 14.10 eV.", "Up to 8 eV, the mean ε₂ of the transitions between bands has a local peak of 18 at 3.0 eV. For light polarised across c, the ε₂ of the transitions between bands is already over 1 at 0.3 eV, the lowest energy that is looked at, so no onset is given. A clear window, in which it stays under 1 just above the plasmon, is looked for only where the plasmon lies under 5 eV.", "At 633 nm, by axis, ε is −5.5 + 15i across c and 8.8 + 11i along c. Depending on the polarisation, it reflects 57% across c and 38% along c, a contrast of 20 points by the unrounded values.", "The absorption of a small sphere of it in water has no strong, clear peak between 0.5 and 5 eV, but rises to 82 μm² per μm³ by 5 eV. The sphere's plasmon needs ε₁ near −3.5 and a small ε₂.", "From 0.98 eV to 2.35 eV, ε₁ is negative for one polarisation and positive for another, and that is the widest of several such stretches. But to count as hyperbolic it has to be larger in size than ε₂ in both, and no such range is 0.05 eV wide. Within that stretch it comes nearest at 1.73 eV, where ε is −7.8 + 15i across c and 6.1 + 11i along c."]}, "run_times": {"this_property": ["r²SCAN single point with independent-particle optics (5 atoms, 600 k-points, 41 empty bands): 6.2 min on 4 vCPUs (Intel Xeon)."]}}